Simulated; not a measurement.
{"formula": "C20H18N2O6", "space_group": "P-1", "property": "relaxed structure and formation energy", "method": {"name": "r²SCAN+rVV10", "program": "dft", "known_error": "On molecular and organic crystals with hydrogen in our tests, none with a Hubbard U, it put 14 formation energies 0.1 eV per atom below their measured enthalpies, and made volumes 5% too small, on average. Its competing phases and elements may have used any of our builds. Put on one zero, their energies agreed within 0.13 meV per atom in nine of ten, but about one magnetic run in fifty ended in another state."}, "notes": ["The hull is built from a list of measured and predicted phases of these elements, in the same method. Most of those were relaxed by a learned potential and then loosely by DFT, which in a few left the potential's cell as it was.", "The formation energy leaves out zero-point energy, which matters with so much hydrogen.", "The cohesive energy is relative to free atoms, and not to free molecules.", "An organic compound can lie far above the hull and still keep, since its bonds change only over high barriers.", "The groups are judged by their atoms' distances, and leave out bonds to metals.", "A label such as C1 counts that element's sites, in the structure's order.", "The formation energy is relative to graphite, H₂ molecules, O₂ molecules and N₂ molecules.", "Our list of phases has no other structure of this formula, so none was compared."], "caution": "Some of these results are doubtful; see the notes after them.", "values": {"formation_energy_eV_per_atom": -0.262, "energy_above_hull_meV_per_atom": 222, "cohesive_energy_eV_per_atom": 5.11, "band_gap_eV": 0.27, "gap_is_direct": false, "least_direct_gap_eV": 0.37, "density_g_per_cm3": 1.56, "volume_Å3_per_atom": 8.84, "magnetic_order": "none", "covalent_groups_of_non_metals_per_formula_unit": {"C10H2O6": 1, "C10H16N2": 1}, "dimensions_of_bonding": 0, "is_polar": false, "nearest_neighbours_Å": {"C–H": 1.08, "C–O": 1.2, "C–C": 1.38, "C–N": 1.38}, "neighbours": {"C1, C9 and C10": "1 H at 1.08 Å and 2 C at 1.38 to 1.41 Å (C–C–C 114 to 122°)", "C2 and C3": "3 C at 1.38 to 1.47 Å", "C4 and C5": "2 O (1 at 1.20 and 1 at 1.39 to 1.41 Å) and 1 C at 1.46 to 1.47 Å", "C6 and C7": "3 H at 1.08 to 1.10 Å and 1 N at 1.45 Å", "C8": "1 N at 1.38 Å and 2 C at 1.41 Å", "H1, H2, H3, H4, H5, H6, H7, H8 and H9": "1 C at 1.08 to 1.10 Å", "O1 and O3": "1 C at 1.20 Å", "O2": "2 C at 1.39 and 1.41 Å (110° apart)", "N": "3 C (1 at 1.38 and 2 at 1.45 Å)"}, "lowest_mixture_of_other_formulas": [{"formula": "C", "share_of_atoms": 0.435}, {"formula": "NH3·H2O", "space_group": "Pbca", "share_of_atoms": 0.304, "formation_energy_eV_per_atom": -0.675}, {"formula": "H2O", "space_group": "R-3", "share_of_atoms": 0.261, "formation_energy_eV_per_atom": -1.067, "structure_is_from": "the Materials Project"}], "energy_above_that_mixture_meV_per_atom": 222}, "measured": ["Measured at an unlisted temperature: a = 7.233 Å, b = 7.876 Å, c = 8.090 Å, α = 76.67°, β = 83.60° and γ = 88.51° (Chen et al., The journal of physical chemistry letters, 2021; COD 8000507). The relaxed volume is 8.7% smaller. In the measured cell, the relaxed fractional coordinates put every atom but H within 0.13 Å of its measured place, and every H within 0.36 Å. A measured place of H is often rough, above all where it was found with X-rays, which hardly see H and put it too near the atom that it is bonded to.", "Measured: volume 9.69 Å³/atom (293 K, diffraction).", "Measured: volume 9.70 Å³/atom (150 K, diffraction)."], "structure": {"cell": {"a": 6.979, "b": 7.538, "c": 8.032, "alpha": 76.2, "beta": 83.35, "gamma": 84.87}, "sites": [["C", "2i", 0.0253, 0.1005, 0.1288], ["C", "2i", 0.0384, 0.0761, 0.8283], ["C", "2i", 0.0627, 0.172, 0.9536], ["C", "2i", 0.0945, 0.1921, 0.6597], ["C", "2i", 0.1398, 0.3485, 0.8629], ["C", "2i", 0.3211, 0.5611, 0.269], ["C", "2i", 0.3502, 0.7731, 0.4572], ["C", "2i", 0.4216, 0.8696, 0.1455], ["C", "2i", 0.4478, 0.833, 0.9803], ["C", "2i", 0.4765, 0.0404, 0.1607], ["H", "2i", 0.044, 0.1752, 0.2249], ["H", "2i", 0.2514, 0.4832, 0.3886], ["H", "2i", 0.2331, 0.5607, 0.1653], ["H", "2i", 0.2816, 0.6622, 0.5508], ["H", "2i", 0.2727, 0.9014, 0.4726], ["H", "2i", 0.4088, 0.7043, 0.9609], ["H", "2i", 0.4622, 0.4926, 0.2395], ["H", "2i", 0.4573, 0.0761, 0.2847], ["H", "2i", 0.5006, 0.7739, 0.4847], ["O", "2i", 0.1039, 0.1699, 0.5158], ["O", "2i", 0.1517, 0.3564, 0.6875], ["O", "2i", 0.1925, 0.4711, 0.9141], ["N", "2i", 0.3394, 0.7462, 0.2854]], "relaxed_in": "r²SCAN+rVV10", "before_relaxation": {"source": "a measured one from the Crystallography Open Database", "space_group": "P-1", "cell": {"a": 7.233, "b": 7.876, "c": 8.09, "alpha": 76.67, "beta": 83.6, "gamma": 88.51}, "sites": [["C", "2i", 0.0229, 0.0959, 0.129], ["C", "2i", 0.0447, 0.073, 0.8322], ["C", "2i", 0.0667, 0.1648, 0.9564], ["C", "2i", 0.1066, 0.1878, 0.664], ["C", "2i", 0.1438, 0.3381, 0.8676], ["C", "2i", 0.3218, 0.5716, 0.271], ["C", "2i", 0.3449, 0.7759, 0.4538], ["C", "2i", 0.418, 0.8731, 0.1441], ["C", "2i", 0.4464, 0.8398, 0.9808], ["C", "2i", 0.4748, 0.0368, 0.1591], ["H", "2i", 0.0375, 0.1576, 0.2119], ["H", "2i", 0.2537, 0.5037, 0.3723], ["H", "2i", 0.2615, 0.5645, 0.173], ["H", "2i", 0.2783, 0.6847, 0.5367], ["H", "2i", 0.2939, 0.887, 0.4646], ["H", "2i", 0.4115, 0.7322, 0.9655], ["H", "2i", 0.4462, 0.5271, 0.2596], ["H", "2i", 0.4594, 0.0638, 0.2658], ["H", "2i", 0.4738, 0.7714, 0.4727], ["O", "2i", 0.1173, 0.1643, 0.5233], ["O", "2i", 0.1623, 0.3454, 0.6931], ["O", "2i", 0.1878, 0.4586, 0.92], ["N", "2i", 0.3279, 0.7525, 0.2834]]}}, "notes_on_the_results": {"notes": ["DFT reaches this structure both by itself and after a learned potential has taken the relaxation's first steps. No distortion of lower symmetry was looked for, except any that an order of spins or orbitals brings, so the crystal may be unstable against one.", "With a gap as narrow as this crystal's, r²SCAN+rVV10 can put the wrong valley lowest, as it does in Ge.", "Its volume ends 9% smaller than in the measured structure from which it began. The calculation leaves out thermal and zero-point expansion.", "The strongest bonds, judged by their lengths, form separate C₁₀H₁₆N₂ and C₁₀H₂O₆ groups, and the shortest contact between those is H–O at 2.33 Å. Between atoms other than H it is O–O at 2.92 Å.", "No moments survive from a start with parallel spins.", "The band gap is indirect, from the zone-boundary point k = (0, 0.5, 0) to the zone-boundary point k = (0, 0, 0.5). The least direct gap lies at the zone-boundary point k = (0, 0, 0.5). Here k is in the reciprocal axes of the conventional cell.", "In r²SCAN+rVV10, a gap as narrow as this crystal's is often half the real one, or less."]}, "run_times": {"relaxation_and_ground_state": ["The learned potential PET-MAD, first guess at the structure, which DFT may not use (46 atoms): 37 s on 4 vCPUs (AMD EPYC).", "r²SCAN+rVV10 single point, 4 runs (46 atoms): from 6 s (36 k-points, light settings) to 18 s (3×3×3 k-mesh, spin-polarised) on 16 vCPUs (AMD EPYC), summing to 43 s.", "r²SCAN+rVV10 relaxation, 6 runs (46 atoms): from 12 s (24 k-points, 4 steps) to 2.6 min (96 k-points, spin-polarised, 15 steps) on 16 vCPUs (AMD EPYC), summing to 5.8 min.", "r²SCAN+rVV10 single point with band energies, 3 runs (46 atoms, 64 k-points): from 16 s (bands at 46 k-points) to 29 s (bands at 195 k-points) on 16 vCPUs (AMD EPYC), summing to 62 s.", "Together these used 2.1 vCPU-hours."]}}